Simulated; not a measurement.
{"formula": "Na5Tm4Si4O16F", "space_group": "I-4", "property": "refractive index and optical absorption", "method": {"name": "r²SCAN by independent particles, moved to HSE06's gap, without excitons, local fields, phonons or spin–orbit coupling", "program": "our DFT code"}, "notes": ["The 4f electrons of Tm are held in the core, so every transition from or to them is missing, and the real crystal can absorb light below these onsets.", "The onsets share the error of HSE06's gap. In our tests on 19 crystals other than halides to which it gave over 6 eV, HSE06 missed the measured gap, mostly an edge of absorption, by 0.65 eV on average, and was usually too narrow.", "The remaining notes are on the crystal's structure and ground state.", "Tm is calculated as trivalent, with its 4f electrons held in the core, so their moment and levels are left out. Its PAW file is pslibrary's, regenerated with an added f projector that was set by agreement with VASP.", "Tm's empty 4f level may really lie below the conduction band, and narrow the gap.", "The gap in r²SCAN is usually too narrow, unless a real 4f level lies inside it."], "structure": {"cell": {"a": 11.402, "c": 5.354}, "sites": [["Na", "2a", 0, 0, 0], ["Na", "8g", 0.0894, 0.3949, 0.4917], ["Tm", "8g", 0.115, 0.8187, 0.4755], ["Si", "8g", 0.1045, 0.2468, 0.9883], ["O", "8g", 0.0329, 0.205, 0.7405], ["O", "8g", 0.0489, 0.1851, 0.2347], ["O", "8g", 0.1112, 0.3886, 0.0151], ["O", "8g", 0.204, 0.7617, 0.0724], ["F", "2b", 0, 0, 0.5]], "relaxed_in": "r²SCAN", "starting_structure": "a calculated one from the Materials Project"}, "values": {"refractive_index_at_long_wavelengths": 1.69, "electronic_permittivity": 2.85, "refractive_index_at_589_nm": 1.7, "refractive_index_at_589_nm_by_polarisation": {"across c": 1.71, "along c": 1.7}, "birefringence_at_long_wavelengths": 0.006, "birefringence_at_589_nm": 0.005, "abbe_number": 66, "onset_of_direct_absorption_at_1_per_μm_eV": 7.1, "onset_above_band_gap_eV": 0.33, "onset_of_direct_absorption_at_10_per_μm_eV": 7.93, "direct_absorption_at_589_nm_per_μm": 0, "efficiency_of_an_ideal_solar_cell_0.5_μm_thick_by_direct_absorption_percent": 0.0}, "ground_state": {"method": "r²SCAN", "program": "our DFT code", "energy_above_hull_meV_per_atom": 7, "magnetic_order_without_4f_moments": "none"}, "notes_on_the_results": {"notes": ["Every transition is moved up by 1.01 eV, which makes the least direct gap 6.82 eV, as in HSE06. The band gap in HSE06 is 6.77 eV, and without phonons nothing is absorbed between the two.", "The transition across r²SCAN's least direct gap, at Γ, is forbidden or nearly so: its Kane energy 2|p|²/m is under 0.01 eV. The first transition at that point whose mean Kane energy is 1 eV or more lies 0.35 eV higher.", "Some polarisation reaches 1 per μm at 6.90 eV, and at 7.22 eV all of them do, a spread of 0.32 eV. By axis, it is first reached at 7.22 eV across c and 6.90 eV along c.", "Up to 14 eV, the mean ε₂, smoothed, has a peak of 3.8 at 10.2 eV."], "on_the_method": {"known_error": "We have no test with 4f electrons held in the core, and in our tests on 54 other crystals with direct gaps over 1.2 eV, it missed the refractive index measured below the gap by 3% on average."}}, "run_times": {"this_property": ["Our DFT code, HSE06 single point with band energies (30 atoms, 24 k-points, bands at 2 k-points): 1.9 min on 16 vCPUs (AMD EPYC).", "Our DFT code, r²SCAN single point with independent-particle optics, 2 runs (30 atoms, 48 k-points): 41 s (1 k-point for the optics, 77 empty bands) and 17 min (105 empty bands) on 4 vCPUs (AMD EPYC).", "Together these used 1.7 vCPU-hours."]}}